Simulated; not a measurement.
{"formula": "PbF2", "space_group": "Fm-3m", "property": "phonon spectrum", "method": {"name": "harmonic phonons by finite displacements in r²SCAN", "program": "The DFT code for the forces and phonopy 4.13 for the interpolation, with our own scripts for the force constants and sums", "known_error": "In our tests of r²SCAN on insulators without moments, the highest optical frequency at Γ, without any longitudinal shift, was typically 1.3% from the measured one (91 crystals) and the entropy at 298 K 1.2% (62), with nine in ten within about 6 and 4%, but one soft polar mode was 30% too low."}, "notes": ["The force constants are from frozen waves at 11 distinct wavevectors, on a superlattice that is at least 20 Å across.", "The LO–TO splitting is from Born charges and ε∞ found by perturbation theory with r²SCAN.", "The optical frequencies at Γ are without the shift of the longitudinal modes.", "The sums over the modes are given whether or not the crystal survives to each temperature, and leave out anharmonicity and thermal expansion.", "An instability between the calculated wavevectors could be missed, as could a weak one to a uniform strain.", "The Debye temperature is that of a Debye spectrum with the same mean frequency, and can lie far from the usual one, which rests on the sound waves.", "The dispersion's lines are in the reciprocal axes of the conventional cell, and run from Γ up to the wave that doubles the primitive cell. A point with * is interpolated, which is least sure for the lowest branches, and can make a real mode imaginary. At ζ = 0 the longitudinal modes have their shift for that direction.", "The vibrations are calculated without spin–orbit coupling, which can shift them with such heavy atoms.", "The remaining notes are on the crystal's structure and ground state.", "Without spin–orbit coupling, the gap in r²SCAN of a halide of Tl or Pb is typically about 10% too narrow.", "With spin–orbit coupling a gap in r²SCAN is usually too narrow, so it needn't be nearer the real one than the gap without."], "structure": {"cell": {"a": 5.921}, "sites": [["Pb", "4a", 0, 0, 0], ["F", "8c", 0.25, 0.25, 0.25]], "relaxed_in": "r²SCAN", "starting_structure": "a measured one from the Crystallography Open Database"}, "values": {"has_imaginary_modes": false, "highest_frequency_cm-1": 331, "optical_frequencies_at_gamma_cm-1": [105, 105, 105, 250, 250, 250], "highest_longitudinal_frequency_at_gamma_cm-1": 327, "frequencies_at_zone_boundary_cm-1": {"L": [47, 47, 103, 118, 118, 168, 222, 222, 298], "X": [55, 55, 119, 131, 148, 148, 163, 163, 331]}, "dispersion_cm-1": {"(ζ, 0, 0)": {"ζ = 0": [0, 0, 0, 105, 105, 250, 250, 250, 327], "ζ = 1/4*": [23, 23, 52, 111, 111, 235, 243, 243, 325], "ζ = 1/2": [45, 45, 95, 102, 102, 202, 224, 224, 329], "ζ = 3/4*": [53, 53, 118, 118, 122, 152, 194, 194, 331], "ζ = 1": [55, 55, 119, 131, 148, 148, 163, 163, 331]}, "(ζ, ζ, 0)": {"ζ = 0": [0, 0, 0, 105, 105, 250, 250, 250, 327], "ζ = 1/4": [32, 36, 69, 99, 116, 224, 237, 240, 321], "ζ = 1/2": [47, 73, 99, 103, 136, 171, 211, 212, 312], "ζ = 3/4": [53, 84, 112, 133, 138, 146, 175, 179, 320], "ζ = 1": [55, 55, 119, 131, 148, 148, 163, 163, 331]}, "(ζ, ζ, ζ)": {"ζ = 0": [0, 0, 0, 105, 105, 250, 250, 250, 327], "ζ = 1/8*": [21, 21, 43, 110, 110, 238, 246, 246, 323], "ζ = 1/4*": [37, 37, 82, 118, 118, 209, 236, 236, 312], "ζ = 3/8*": [45, 45, 104, 119, 119, 177, 226, 226, 303], "ζ = 1/2": [47, 47, 103, 118, 118, 168, 222, 222, 298]}}, "density_of_states": {"bin_width_cm-1": 20, "percent_of_modes": [0, 2, 14, 5, 5, 17, 11, 7, 6, 7, 9, 6, 1, 0, 0, 7, 4]}, "mean_frequency_cm-1": 150, "mean_frequency_by_element_cm-1": {"Pb": 77, "F": 187}, "debye_temperature_of_the_mean_frequency_K": 289, "widest_gap_cm-1": 48, "branch_groups": [{"branches": 8, "range_cm-1": [0, 250], "kinetic_energy_percent": {"F": 63, "Pb": 37}}, {"branches": 1, "range_cm-1": [298, 331], "kinetic_energy_percent": {"F": 97}}], "zero_point_energy_meV_per_atom": 28.0, "vibrational_free_energy_meV_per_atom": {"50 K": 27, "100 K": 22, "200 K": -1, "298 K": -35, "600 K": -182, "1000 K": -436}, "vibrational_entropy_J_per_K_mol_atoms": {"50 K": 5.4, "100 K": 14.6, "200 K": 28.4, "298 K": 37.6, "600 K": 54.5, "1000 K": 67.1}, "isochoric_heat_capacity_J_per_K_mol_atoms": {"50 K": 9.2, "100 K": 17.0, "200 K": 22.2, "298 K": 23.6, "600 K": 24.6, "1000 K": 24.8}, "isochoric_specific_heat_at_298_K_J_per_g_K": 0.289, "mean_on_site_force_constant_N_per_m": {"Pb": 91, "F": 45}, "rms_displacement_along_one_axis_at_298_K_Å": {"Pb": 0.104, "F": 0.135}, "rms_displacement_along_one_axis_at_0_K_Å": {"Pb": 0.036, "F": 0.074}}, "measured": ["The measured highest Raman-active phonon that isn't an LO mode is 257 cm⁻¹, by Raman scattering, on a crystal (Krishnamurthy and Soots, Canadian Journal of Physics, 1970).", "A measured frequency includes anharmonicity, which a harmonic one leaves out, and a mode that the measurement doesn't see can lie higher.", "Measured: Debye temperature 225 K (cubic, single crystal).", "Measured: Debye temperature 218 K (β).", "Measured: Debye temperature 218.8 K (fluorite, 298 K, from elastic constants, from room-temperature elastic constants, Hill average, resonance).", "Measured: heat capacity 74.28 J/(mol K) (fluorite, 300 K).", "Measured: heat capacity 73.8 J/(mol K) (cubic, 282 K).", "Measured: heat capacity 17.75 cal/(mol K) (β, 298 K).", "Measured: standard entropy 114.43 J/(mol K) (beta).", "Measured: standard entropy 114.4 J/(mol K) (beta, 298.15 K).", "Measured: standard entropy 114.4 J/(mol K) (β, 298.15 K).", "Measured: zone-centre LO phonon 337 cm⁻¹ (β).", "Measured: zone-centre LO phonon 337 cm⁻¹ (fluorite, single crystal, 295 K).", "Measured: zone-centre LO phonon 337.5 cm⁻¹ (fluorite, single crystal, infrared)."], "ground_state": {"method": "r²SCAN", "program": "dft", "energy_above_hull_meV_per_atom": 0, "magnetic_order": "none"}, "notes_on_the_results": {"notes": ["The zone's boundary is listed only where a wave doubles the cell. The softest mode there has 100% of its kinetic energy on Pb, and moves the atoms mostly across the wavevector. Pb moves furthest."]}, "run_times": {"this_property": ["r²SCAN single point, 10 runs: from 5 s (3 atoms, 256 k-points) to 17 s (12 atoms, 64 k-points) on 4 vCPUs (AMD EPYC), summing to 1.9 min.", "r²SCAN single point, 13 runs (24 atoms, 32 k-points): 6 to 12 s each on 16 vCPUs (AMD EPYC), summing to 2.1 min.", "r²SCAN DFPT permittivity and Born charges with their ground state (3 atoms, 6×6×6 k-mesh, further k-points of its own for the field's response): 7 s on 4 vCPUs (AMD EPYC).", "phonopy, phonon spectrum and thermal properties from given force constants (3 atoms): 2 s on 4 vCPUs (AMD EPYC).", "phonopy, phonon density of states from given force constants (3 atoms): 5 s on 4 vCPUs (AMD EPYC).", "phonopy, phonon dispersion from given force constants (3 atoms): 2 s on 4 vCPUs (AMD EPYC).", "Together these used 42 vCPU-minutes."]}}